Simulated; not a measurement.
{"formula": "PbBr2", "space_group": "Pnma", "property": "dielectric response", "method": {"name": "r²SCAN perturbation theory for the field, and r²SCAN+rVV10 finite displacements for the vibrations, at 0 K", "program": "dft", "known_error": "In our tests of r²SCAN on salts of Pb or Bi, without spin–orbit coupling, the static permittivity was typically 17% from the measured one and up to 68% (12 crystals), and no electronic permittivity under 10 was compared with a measurement."}, "notes": ["The indices and the reflectance, at normal incidence, hold well below the gap and above the vibrations, and the polarisability is by Clausius and Mossotti's relation. A single permittivity is a mean over directions, and the single index and the reflectance follow from the mean electronic permittivity. The principal indices are listed lowest first, and the birefringence is their spread.", "Tensors have x along a and y in the plane of a and b, and a Born tensor is that of the atom at its site's listed position, with a row for each direction of the field. An element's sites are numbered in the structure's order.", "The listed frequencies are harmonic, at Γ and transverse, with each degenerate set given once. Stability away from Γ wasn't calculated.", "The remaining notes are on the crystal's structure and ground state.", "Without spin–orbit coupling, the gap in r²SCAN+rVV10 of a halide of Tl or Pb is typically about 10% too narrow.", "With spin–orbit coupling a gap in r²SCAN+rVV10 is usually too narrow, so it needn't be nearer the real one than the gap without."], "structure": {"cell": {"a": 8.004, "b": 4.725, "c": 9.58}, "sites": [["Pb", "4c", 0.2344, 0.25, 0.0895], ["Br", "4c", 0.0172, 0.25, 0.8384], ["Br", "4c", 0.1419, 0.25, 0.4206]], "relaxed_in": "r²SCAN+rVV10", "starting_structure": "a measured one from the Crystallography Open Database"}, "values": {"static_permittivity": 31.7, "electronic_permittivity": 5.56, "ionic_permittivity": 26.1, "refractive_index": 2.36, "principal_refractive_indices": [2.308, 2.354, 2.412], "birefringence": 0.104, "reflectance_below_the_gap": 0.164, "electronic_polarisability_Å3_per_formula_unit": 13.0, "static_permittivity_tensor": [[37.8, 0, 0], [0, 40.5, 0], [0, 0, 16.9]], "electronic_permittivity_tensor": [[5.54, 0, 0], [0, 5.82, 0], [0, 0, 5.33]], "born_charges_e": [{"site": "Pb", "mean": 3.69, "tensor": [[3.69, 0, 0.01], [0, 3.99, 0], [-0.06, 0, 3.4]]}, {"site": "Br1", "mean": -1.8, "tensor": [[-1.94, 0, -0.32], [0, -1.91, 0], [-0.11, 0, -1.56]]}, {"site": "Br2", "mean": -1.89, "tensor": [[-1.75, 0, -0.42], [0, -2.08, 0], [-0.13, 0, -1.84]]}], "infrared_active_frequencies_cm-1": [21, 41, 51, 55, 68, 84, 85, 106, 117, 118, 130, 150], "permittivity_that_each_adds": [0.94, 7.75, 11.4, 0.02, 2.56, 0.43, 2.71, 0.01, 0.15, 0.04, 0.15, 0.0], "other_optical_frequencies_cm-1": [25, 27, 33, 39, 57, 63, 75, 76, 78, 86, 91, 92, 101, 102, 109, 111, 120, 122, 124, 124, 127], "highest_polar_longitudinal_frequency_cm-1": 151}, "measured": ["Measured: refractive index 2.53 (white light).", "Measured: static permittivity 43.7 (radio-frequency, at wavelength 130.4 (unit not stated)).", "Measured: static permittivity 30 (C23, at 0.5 to 1 MHz)."], "ground_state": {"method": "r²SCAN+rVV10", "program": "dft", "energy_above_hull_meV_per_atom": 0, "magnetic_order": "none"}, "notes_on_the_results": {"notes": ["Of the 26.1 that the ions add to the mean permittivity, 11.4 comes from the vibration at 51 cm⁻¹ (kinetic energy 59% Br and 41% Pb), 7.75 from that at 41 cm⁻¹ (51% Br and 49% Pb) and 2.71 from that at 85 cm⁻¹ (60% Br and 40% Pb). The lowest vibration that adds 0.1 or more is at 21 cm⁻¹ (57% Pb and 43% Br), and adds 0.94. The polar vibrations' mean frequency, weighted by what each adds and taken over inverse squares, is 46 cm⁻¹.", "The lowest optical vibration's kinetic energy is 57% Pb and 43% Br, and the highest one's 85% Br and 15% Pb.", "The structure's symmetry forbids piezoelectricity."]}, "run_times": {"this_property": ["r²SCAN+rVV10 finite-difference Γ-point phonons with their ground state (12 atoms, 45 k-points): 42 s on 16 vCPUs (AMD EPYC).", "r²SCAN DFPT permittivity and Born charges with their ground state (12 atoms, 45 k-points, further k-points of its own for the field's response): 15 s on 16 vCPUs (AMD EPYC).", "Together these used 15 vCPU-minutes."]}}